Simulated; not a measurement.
{"series": "The ions of MoSFₙ, in the gas", "what_changes": "the number of F ligands, n", "about": "These values are gathered from the members' own records, and the series may have further members that aren't given here. A pair of members is compared in the methods that have both. The methods disagree on it if two put it in opposite orders, each by more than any stated margin, and it's otherwise too close to tell if one is within that margin. Signs are counted likewise. A percentage is null where the mean size is within the margin. Agreement between methods doesn't show that they're right.", "quantities": [{"quantity": "the vertical ionisation energy, in eV", "methods_and_checks": ["Single points in PySCF, in a triple-zeta basis with diffuse functions (quadruple zeta for CCSD(T)), on ωB97X-D3(BJ) structures, with a shared spin–orbit shift and, unless the value is vertical, zero-point energy. A member may never have been made. The check that follows covers only the members that are marked as within it. On 24 measured vertical ionisation energies of transition metals' compounds (d⁰ and d¹⁰ halides and oxides, metallocenes and two carbonyls), ωB97M-V is off by a mean of 0.22 eV (2.3%), which passes the limit of 5% that was set beforehand, as do its trends."], "members": [{"member": "MoS", "note": "In ωB97M-V, MoS⁺ at the neutral's structure is a mixture of spins (⟨S²⟩ is 4.12, against 3.75 for a pure quartet), and no energy is corrected for that.", "ωB97M-V": 7.39, "PBE0-D3(BJ)": 7.46, "r²SCAN-D4": 7.47, "B2GP-PLYP-D3(BJ)": 7.42, "CCSD(T)": 7.31}, {"member": "MoSF", "note": "In the reference determinant of CCSD(T), MoSF⁺ at the neutral's structure is a mixture of spins (⟨S²⟩ is 2.27, against 2.00 for a pure triplet), which makes CCSD(T) and B2GP-PLYP-D3(BJ) less sure.", "ωB97M-V": 8.66, "PBE0-D3(BJ)": 8.75, "r²SCAN-D4": 8.78, "B2GP-PLYP-D3(BJ)": 8.83, "CCSD(T)": 8.73}, {"member": "MoSF2", "note": "In the reference determinant of CCSD(T), MoSF2⁺ at the neutral's structure is a mixture of spins (⟨S²⟩ is 0.97, against 0.75 for a pure doublet), which makes CCSD(T) and B2GP-PLYP-D3(BJ) less sure. In the reference determinant of B2GP-PLYP-D3(BJ), MoSF2 is a mixture of spins (⟨S²⟩ is 2.25, against 2.00 for a pure triplet), which makes B2GP-PLYP-D3(BJ) less sure.", "ωB97M-V": 9.43, "PBE0-D3(BJ)": 9.45, "r²SCAN-D4": 9.2, "B2GP-PLYP-D3(BJ)": 9.44, "CCSD(T)": 9.31}, {"member": "MoSF3", "ωB97M-V": 9.07, "PBE0-D3(BJ)": 8.99, "r²SCAN-D4": 8.65, "B2GP-PLYP-D3(BJ)": 8.46, "CCSD(T)": 8.76}, {"member": "MoSF4", "ωB97M-V": 11.94, "PBE0-D3(BJ)": 11.87, "r²SCAN-D4": 11.68, "B2GP-PLYP-D3(BJ)": 12.16, "CCSD(T)": 12.17}], "agreement": {"margin": 0.05, "all methods": {"on_each_member's_sign": {"agree": 5, "disagree": 0}, "on_each_pair's_order": {"agree": 9, "disagree": 1}}, "PBE0-D3(BJ) against ωB97M-V": {"on_each_member's_sign": {"agree": 5, "disagree": 0}, "on_each_pair's_order": {"agree": 10, "disagree": 0}, "mean_difference": 0.006, "mean_absolute_difference_as_percent_of_the_mean_size": 0.7, "mean_absolute_difference_in_changes_between_members_as_percent_of_their_mean_size": 4.9}, "r²SCAN-D4 against ωB97M-V": {"on_each_member's_sign": {"agree": 5, "disagree": 0}, "on_each_pair's_order": {"agree": 9, "disagree": 1}, "mean_difference": -0.142, "mean_absolute_difference_as_percent_of_the_mean_size": 2.4, "mean_absolute_difference_in_changes_between_members_as_percent_of_their_mean_size": 14.4}, "B2GP-PLYP-D3(BJ) against ωB97M-V": {"on_each_member's_sign": {"agree": 5, "disagree": 0}, "on_each_pair's_order": {"agree": 9, "disagree": 1}, "mean_difference": -0.036, "mean_absolute_difference_as_percent_of_the_mean_size": 2.2, "mean_absolute_difference_in_changes_between_members_as_percent_of_their_mean_size": 18.4}, "CCSD(T) against ωB97M-V": {"on_each_member's_sign": {"agree": 5, "disagree": 0}, "on_each_pair's_order": {"agree": 9, "disagree": 0, "too_close_to_tell": 1}, "mean_difference": -0.042, "mean_absolute_difference_as_percent_of_the_mean_size": 1.7, "mean_absolute_difference_in_changes_between_members_as_percent_of_their_mean_size": 12.9}}}, {"quantity": "the adiabatic ionisation energy, in eV", "methods_and_checks": ["Single points in PySCF, in a triple-zeta basis with diffuse functions (quadruple zeta for CCSD(T)), on ωB97X-D3(BJ) structures, with a shared spin–orbit shift and, unless the value is vertical, zero-point energy. A member may never have been made. Each ion has the lowest form that any start reached. Other isomers weren't searched for, and may lie lower. The check that follows covers only the members that are marked as within it. On 23 measured adiabatic ionisation energies of transition metals' compounds (small oxides, carbonyls, Cp compounds and three monofluorides), ωB97M-V is off by a mean of 0.22 eV (2.9%), which passes the limit of 5% that was set beforehand, as do its trends."], "members": [{"member": "MoS", "note": "In the reference determinant of CCSD(T), MoS⁺ is a mixture of spins (⟨S²⟩ is 4.11, against 3.75 for a pure quartet), which makes CCSD(T) and B2GP-PLYP-D3(BJ) less sure.", "ωB97M-V": 7.34, "PBE0-D3(BJ)": 7.44, "r²SCAN-D4": 7.46, "B2GP-PLYP-D3(BJ)": 7.32, "CCSD(T)": 7.26}, {"member": "MoSF", "note": "In the reference determinant of CCSD(T), MoSF⁺ is a mixture of spins (⟨S²⟩ is 2.18, against 2.00 for a pure triplet), which makes CCSD(T) and B2GP-PLYP-D3(BJ) less sure.", "ωB97M-V": 8.43, "PBE0-D3(BJ)": 8.49, "r²SCAN-D4": 8.45, "B2GP-PLYP-D3(BJ)": 8.45, "CCSD(T)": 8.47}, {"member": "MoSF2", "note": "In the reference determinant of B2GP-PLYP-D3(BJ), MoSF2 is a mixture of spins (⟨S²⟩ is 2.25, against 2.00 for a pure triplet), which makes B2GP-PLYP-D3(BJ) less sure. In the reference determinant of B2GP-PLYP-D3(BJ), MoSF2⁺ is a mixture of spins (⟨S²⟩ is 1.08, against 0.75 for a pure doublet), which makes B2GP-PLYP-D3(BJ) less sure.", "ωB97M-V": 9.02, "PBE0-D3(BJ)": 9.01, "r²SCAN-D4": 8.82, "B2GP-PLYP-D3(BJ)": 8.96, "CCSD(T)": 8.92}, {"member": "MoSF3", "ωB97M-V": 8.66, "PBE0-D3(BJ)": 8.59, "r²SCAN-D4": 8.37, "B2GP-PLYP-D3(BJ)": 8.23, "CCSD(T)": 8.47}, {"member": "MoSF4", "note": "MoSF4⁺ has 1 new S–F contact at a bonding distance (1.58 Å). So this value isn't comparable with an intact ion's. ωB97M-V is 0.42 eV from CCSD(T) for this value, so the main value is unsure. In the reference determinant of B2GP-PLYP-D3(BJ), MoSF4⁺ is a mixture of spins (⟨S²⟩ is 1.01, against 0.75 for a pure doublet), which makes B2GP-PLYP-D3(BJ) less sure.", "ωB97M-V": 10.82, "PBE0-D3(BJ)": 10.82, "r²SCAN-D4": 11.06, "B2GP-PLYP-D3(BJ)": 11.54, "CCSD(T)": 11.24}], "agreement": {"margin": 0.05, "all methods": {"on_each_member's_sign": {"agree": 5, "disagree": 0}, "on_each_pair's_order": {"agree": 9, "disagree": 1}}, "PBE0-D3(BJ) against ωB97M-V": {"on_each_member's_sign": {"agree": 5, "disagree": 0}, "on_each_pair's_order": {"agree": 10, "disagree": 0}, "mean_difference": 0.016, "mean_absolute_difference_as_percent_of_the_mean_size": 0.5, "mean_absolute_difference_in_changes_between_members_as_percent_of_their_mean_size": 5.4}, "r²SCAN-D4 against ωB97M-V": {"on_each_member's_sign": {"agree": 5, "disagree": 0}, "on_each_pair's_order": {"agree": 9, "disagree": 1}, "mean_difference": -0.022, "mean_absolute_difference_as_percent_of_the_mean_size": 2.0, "mean_absolute_difference_in_changes_between_members_as_percent_of_their_mean_size": 18.3}, "B2GP-PLYP-D3(BJ) against ωB97M-V": {"on_each_member's_sign": {"agree": 5, "disagree": 0}, "on_each_pair's_order": {"agree": 9, "disagree": 1}, "mean_difference": 0.046, "mean_absolute_difference_as_percent_of_the_mean_size": 2.8, "mean_absolute_difference_in_changes_between_members_as_percent_of_their_mean_size": 31.5}, "CCSD(T) against ωB97M-V": {"on_each_member's_sign": {"agree": 5, "disagree": 0}, "on_each_pair's_order": {"agree": 9, "disagree": 0, "too_close_to_tell": 1}, "mean_difference": 0.018, "mean_absolute_difference_as_percent_of_the_mean_size": 1.9, "mean_absolute_difference_in_changes_between_members_as_percent_of_their_mean_size": 18.0}}}, {"quantity": "the adiabatic electron affinity, in eV", "methods_and_checks": ["Single points in PySCF, in a triple-zeta basis with diffuse functions (quadruple zeta for CCSD(T)), on ωB97X-D3(BJ) structures, with a shared spin–orbit shift and, unless the value is vertical, zero-point energy. A member may never have been made. Each ion has the lowest form that any start reached. Other isomers weren't searched for, and may lie lower. The check that follows covers only the members that are marked as within it. On 36 measured adiabatic electron affinities of transition metals' compounds (mostly oxides and carbonyls, with only two halides), ωB97M-V is off by a mean of 0.20 eV (9.8%), which passes the limit of 12% that was set beforehand, as do its trends."], "members": [{"member": "MoS", "ωB97M-V": 1.55, "PBE0-D3(BJ)": 1.54, "r²SCAN-D4": 1.59, "B2GP-PLYP-D3(BJ)": 1.53, "CCSD(T)": 1.52}, {"member": "MoSF", "note": "The triplet of MoSF⁻ lies too close to its quintet to be sure of its spin.", "ωB97M-V": 1.72, "PBE0-D3(BJ)": 1.71, "r²SCAN-D4": 1.66, "B2GP-PLYP-D3(BJ)": 1.61, "CCSD(T)": 1.61}, {"member": "MoSF2", "note": "In the reference determinant of B2GP-PLYP-D3(BJ), MoSF2 is a mixture of spins (⟨S²⟩ is 2.25, against 2.00 for a pure triplet), which makes B2GP-PLYP-D3(BJ) less sure.", "ωB97M-V": 2.21, "PBE0-D3(BJ)": 2.16, "r²SCAN-D4": 2.04, "B2GP-PLYP-D3(BJ)": 2.14, "CCSD(T)": 2.1}, {"member": "MoSF3", "ωB97M-V": 2.7, "PBE0-D3(BJ)": 2.57, "r²SCAN-D4": 2.4, "B2GP-PLYP-D3(BJ)": 2.46, "CCSD(T)": 2.57}, {"member": "MoSF4", "ωB97M-V": 3.34, "PBE0-D3(BJ)": 3.18, "r²SCAN-D4": 2.91, "B2GP-PLYP-D3(BJ)": 2.99, "CCSD(T)": 3.19}], "agreement": {"margin": 0.05, "all methods": {"on_each_member's_sign": {"agree": 5, "disagree": 0}, "on_each_pair's_order": {"agree": 10, "disagree": 0}}, "PBE0-D3(BJ) against ωB97M-V": {"on_each_member's_sign": {"agree": 5, "disagree": 0}, "on_each_pair's_order": {"agree": 10, "disagree": 0}, "mean_difference": -0.072, "mean_absolute_difference_as_percent_of_the_mean_size": 3.1, "mean_absolute_difference_in_changes_between_members_as_percent_of_their_mean_size": 9.2}, "r²SCAN-D4 against ωB97M-V": {"on_each_member's_sign": {"agree": 5, "disagree": 0}, "on_each_pair's_order": {"agree": 10, "disagree": 0}, "mean_difference": -0.184, "mean_absolute_difference_as_percent_of_the_mean_size": 8.7, "mean_absolute_difference_in_changes_between_members_as_percent_of_their_mean_size": 25.9}, "B2GP-PLYP-D3(BJ) against ωB97M-V": {"on_each_member's_sign": {"agree": 5, "disagree": 0}, "on_each_pair's_order": {"agree": 10, "disagree": 0}, "mean_difference": -0.158, "mean_absolute_difference_as_percent_of_the_mean_size": 6.9, "mean_absolute_difference_in_changes_between_members_as_percent_of_their_mean_size": 18.2}, "CCSD(T) against ωB97M-V": {"on_each_member's_sign": {"agree": 5, "disagree": 0}, "on_each_pair's_order": {"agree": 10, "disagree": 0}, "mean_difference": -0.106, "mean_absolute_difference_as_percent_of_the_mean_size": 4.6, "mean_absolute_difference_in_changes_between_members_as_percent_of_their_mean_size": 5.7}}}, {"quantity": "the peak of the total cross section for ionisation by electrons, in Å²", "methods_and_checks": ["The binary-encounter-Bethe (BEB) model, on PySCF's Hartree–Fock orbitals with its threshold moved to DFT's ionisation energy, or on G₀W₀'s levels from ωB97X-D3(BJ). Both have core potentials beyond Ne. On 1 measured peak cross section of a transition metal's compound, BEB on Hartree–Fock's levels is off by 0.30 Å² (2.0%), but that is too few to judge."], "members": [{"member": "MoS", "BEB on Hartree–Fock's levels": 9.75, "BEB on G₀W₀'s levels": 11.3}, {"member": "MoSF", "BEB on Hartree–Fock's levels": 8.84, "BEB on G₀W₀'s levels": 10.3}, {"member": "MoSF2", "note": "In the reference determinant of B2GP-PLYP-D3(BJ), MoSF2 is a mixture of spins (⟨S²⟩ is 2.25, against 2.00 for a pure triplet), which makes B2GP-PLYP-D3(BJ) less sure.", "BEB on Hartree–Fock's levels": 8.93, "BEB on G₀W₀'s levels": 10.6}, {"member": "MoSF3", "BEB on Hartree–Fock's levels": 9.25, "BEB on G₀W₀'s levels": 11.3}, {"member": "MoSF4", "BEB on Hartree–Fock's levels": 9.88, "BEB on G₀W₀'s levels": 11.9}], "agreement": {"BEB on G₀W₀'s levels against BEB on Hartree–Fock's levels": {"on_each_member's_sign": {"agree": 5, "disagree": 0}, "on_each_pair's_order": {"agree": 9, "disagree": 0, "too_close_to_tell": 1}, "mean_difference": 1.75, "mean_absolute_difference_as_percent_of_the_mean_size": 18.8, "mean_absolute_difference_in_changes_between_members_as_percent_of_their_mean_size": 56.9}}}, {"quantity": "the mean static electronic polarisability, in Å³", "methods_and_checks": ["ωB97M-V without its VV10 term, in PySCF, with all electrons in x2c-TZVPPall and diffuse functions. The polarisability is the electronic part alone, from the dipole in small static fields. The check that follows covers only the members that are marked as within it. On 16 measured polarisabilities (of hydrides, halides, three metallocenes and OsO4), ωB97M-V is off by a mean of 0.31 Å³ (3.6%), which passes the limit of 6% that was set beforehand, as do its trends."], "members": [{"member": "MoS", "ωB97M-V": 12.5}, {"member": "MoSF", "ωB97M-V": 9.61}, {"member": "MoSF2", "note": "In the reference determinant of B2GP-PLYP-D3(BJ), MoSF2 is a mixture of spins (⟨S²⟩ is 2.25, against 2.00 for a pure triplet), which makes B2GP-PLYP-D3(BJ) less sure.", "ωB97M-V": 8.71}, {"member": "MoSF3", "ωB97M-V": 8.93}, {"member": "MoSF4", "ωB97M-V": 9.18}]}]}